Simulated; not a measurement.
{"formula": "Ba2CaCuMo2F14", "space_group": "C2/c", "property": "magnetic ground state among collinear orders", "method": {"name": "r²SCAN+U (U = 2.7 eV on Mo)", "program": "dft", "known_error": "On oxides and halides with a U in our tests, it told rightly whether a magnet has a net moment or is an antiferromagnet in 158 of 184, missed measured ordered moments by 0.3 μB on average, and gave an order to 10 of 11 that really have none. Its competing phases and elements may have used any of our builds. Put on one zero, their energies agreed within 0.13 meV per atom in nine of ten, but about one magnetic run in fifty ended in another state."}, "notes": ["The moments are spins alone, and a site's is that within a sphere whose radius is about 0.4 of its atom's shortest bond. That holds only a third to three quarters of a 4d or 5d ion's spin.", "A label such as F1 counts that element's sites, in the structure's order.", "The gap in r²SCAN+U may be too narrow, but a U on Mo or W can also open a gap in a crystal that is really a metal."], "caution": "Some of these results are doubtful; see the notes after them.", "values": {"magnetic_order": "ferrimagnetic", "kind_of_order_is_decided_in_this_method": false, "net_moment_μB_per_formula_unit": 5.0, "magnetisation_T": 0.2, "site_moments_μB": {"Cu": -0.74, "Mo": 1.69, "F1": 0.03, "F2": -0.05, "F4": 0.03, "F7": 0.04}, "list_of_orders": [{"order": "the ground state's order (spins opposed in all of the Cu–Mo pairs at 3.62 Å, all at 3.82 Å, none of the Mo–Mo pairs at 5.10 Å and all of the Cu–Mo pairs at 5.63 Å)", "energy_meV_per_magnetic_atom": -21}, {"order": "spins opposed in all of the Cu–Mo pairs at 3.62 Å, all at 3.82 Å, none of the Mo–Mo pairs at 5.10 Å and none of the Cu–Mo pairs at 5.63 Å", "energy_meV_per_magnetic_atom": -21}, {"order": "spins opposed in all of the Cu–Mo pairs at 3.62 Å, all at 3.82 Å, half of the Mo–Mo pairs at 5.10 Å and all of the Cu–Mo pairs at 5.63 Å", "energy_meV_per_magnetic_atom": -21}, {"order": "parallel spins", "energy_meV_per_magnetic_atom": 0}]}, "structure": {"cell": {"a": 14.027, "b": 5.423, "c": 15.175, "beta": 90.23}, "sites": [["Ba", "8f", 0.1857, 0.4198, 0.1231], ["Ca", "4e", 0, 0.9238, 0.25], ["Cu", "4a", 0, 0, 0], ["Mo", "8f", 0.1211, 0.4724, 0.3759], ["F", "8f", 0.0142, 0.4135, 0.6584], ["F", "8f", 0.0424, 0.0782, 0.1147], ["F", "8f", 0.0834, 0.2855, 0.4902], ["F", "8f", 0.1205, 0.1969, 0.2818], ["F", "8f", 0.1415, 0.2298, 0.9589], ["F", "8f", 0.1633, 0.2992, 0.7749], ["F", "8f", 0.2403, 0.1068, 0.5974]], "relaxed_in": "r²SCAN+U (U = 2.7 eV on Mo)", "starting_structure": "a calculated one from the Materials Project"}, "ground_state": {"method": "r²SCAN+U", "program": "dft", "energy_above_hull_meV_per_atom": 10}, "notes_on_the_results": {"notes": ["By their coarse meshes of k-points, the list's energies can be several meV off.", "The magnetic order is undecided, since the lowest states are too close to rank with confidence. One of them has opposed spins and no net moment, and the values are for another. Spins are opposed in all of the Cu–Mo pairs at 3.61 Å and in all at 3.83 Å.", "This is the lowest state found from 21 collinear starts. The list's distances and energies, per Cu or Mo atom, are from rougher runs with fewer k-points, on the structure relaxed from parallel spins. With the two compared states relaxed and with the full k-points, this state lies 23 meV per Cu or Mo atom below parallel spins. The list leaves out further states, from −21 up."]}}